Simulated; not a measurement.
{"material": "amorphous Ta₀.₇Zn₀.₃O₁.₄₉N₀.₃₇ on GaN", "family": "amorphous insulators on GaN and silicon carbide", "design": {"channel": "GaN", "host": "Ta", "guest": "Zn", "share": 0.3, "nitrogen": 0.2}, "what": "one periodic stack of amorphous Ta₀.₇Zn₀.₃O₁.₄₉N₀.₃₇ and GaN(0001), with two interfaces", "formula": "Ga120Ta28Zn12H18N136O67", "method": "Quenched from the melt with the learned potential PET-MAD, and partly relaxed in r²SCAN with the channel's inner planes held. The barriers use this stack's line-up, HSE06 edges for the channel, and dielectric-dependent PBE0 edges for the vibrating glass. The channel is two mirrored halves, whose backs are capped with hydrogen and face each other across a gap.", "check_against_measurements": {"summary": "Barriers for holes were compared with 18 photoemission values from three groups, mostly of simple oxides on GaN. A change of insulator within one group's values was 0.63 eV off, against 1.03 eV for predicting no change, but among the metal oxides alone it was hardly better than predicting no change. Barriers for electrons failed the same check (1.6 eV off, no better than no change), and oxynitrides, the interface's own dipole and the other properties are unchecked.", "properties": {"barrier for holes": {"bar": "missed, with an error in a change of 0.63 eV, where 0.5 was allowed and predicting no change gives 1.03", "least_change_taken_as_resolved": "0.65 eV"}}, "failed": {"barrier for electrons": "an error in a change of 1.63 eV, against a bar of 0.50 and 1.60 for predicting no change"}}, "known_limit": "Against 12 measured cases on GaN and SiC, ten of this method's conduction edges were within about 0.8 eV, as often high as low. MgO's was about 3 eV too low, and that of an oxide of Al and Ti 1.5 eV too high. So a change in the barrier for electrons between insulators was no better than predicting none.", "caveats": ["By our own rule, a cell is partly crystallised if its cations' strongest Bragg peak is over half a perfect crystal's. Glassy ones have 0.15 to 0.4 of it, and some lie between.", "The hybrid's gaps of these glasses can miss those of real films by about 2 eV either way. Silica's is 9.9 eV against a measured 8.9 (Afanas'ev and Stesmans, 2000), and MgO's barriers on GaN are 2.3 eV for holes and 0.1 for electrons, against a measured 1.2 and 2.8 (Supardan and colleagues, 2019)."], "against_photoemission": "This very pair wasn't compared. In the check's Ta₂O₅ on GaN, the insulator's conduction edge over the channel's valence edge is 0.78 eV above one group's measured value, and the barrier for holes is 0.44 eV above one group's measured value. Nitrogen moves the valence edge, and this design may miss by another amount.", "quench_ps": 13.8, "partly_crystallised": false, "strongest_bragg_peak_of_the_cations": 0.215, "barriers_ev": {"electrons": 0.759, "holes": 0.414}, "r2scan_gap_at_one_k_point_ev": 1.833, "largest_force_left_ev_angstrom": 0.431, "structure_from_learned_potential": {"lattice_angstrom": [[9.567, 5.524, 0.0], [-9.567, 5.524, 0.0], [0.0, 0.0, 46.86]], "sites_fractional": [["Ga", 0.9989, 0.4996, 0.5994], ["Ga", 0.1632, 0.8337, 0.5977], ["Ga", 0.9996, 0.0006, 0.5977], ["Ga", 0.1617, 0.3314, 0.5993], ["Ga", 0.328, 0.6627, 0.6006], ["Ga", 0.3373, 0.1699, 0.5974], ["Ga", 0.4983, 0.5005, 0.5963], ["Ga", 0.6636, 0.8333, 0.5968], ["Ga", 0.4921, 0.9966, 0.5981], ["Ga", 0.67, 0.3328, 0.5988], ["Ga", 0.8301, 0.6677, 0.5984], ["Ga", 0.8308, 0.1647, 0.6], ["N", 0.1642, 0.6666, 0.5856], ["N", 0.3289, 0.0002, 0.5844], ["N", 0.1693, 0.1684, 0.5849], ["N", 0.33, 0.4982, 0.5853], ["N", 0.4935, 0.8295, 0.5854], ["N", 0.5036, 0.3352, 0.5846], ["N", 0.6644, 0.6672, 0.5842], ["N", 0.8319, 0.0003, 0.585], ["N", 0.6622, 0.1629, 0.5853], ["N", 0.8336, 0.5016, 0.5853], ["N", 0.9972, 0.8332, 0.5846], ["N", 0.9952, 0.3319, 0.585], ["Ga", 0.1664, 0.6662, 0.5437], ["Ga", 0.3329, 0.0, 0.5429], ["Ga", 0.1673, 0.1674, 0.5433], ["Ga", 0.3324, 0.4999, 0.5435], ["Ga", 0.4984, 0.8323, 0.5435], ["Ga", 0.5009, 0.3334, 0.5429], ["Ga", 0.6669, 0.6669, 0.5427], ["Ga", 0.8333, 0.0007, 0.5433], ["Ga", 0.6664, 0.1662, 0.5436], ["Ga", 0.8338, 0.5002, 0.5435], ["Ga", 0.9997, 0.8333, 0.5431], ["Ga", 0.9992, 0.3331, 0.5436], ["N", 0.0, 0.5, 0.5297], ["N", 0.1667, 0.8333, 0.5297], ["N", 0.0, 0.0, 0.5297], ["N", 0.1667, 0.3333, 0.5297], ["N", 0.3333, 0.6667, 0.5297], ["N", 0.3333, 0.1667, 0.5297], ["N", 0.5, 0.5, 0.5297], ["N", 0.6667, 0.8333, 0.5297], ["N", 0.5, 0.0, 0.5297], ["N", 0.6667, 0.3333, 0.5297], ["N", 0.8333, 0.6667, 0.5297], ["N", 0.8333, 0.1667, 0.5297], ["Ga", 0.0, 0.5, 0.4879], ["Ga", 0.1667, 0.8333, 0.4879], ["Ga", 0.0, 0.0, 0.4879], ["Ga", 0.1667, 0.3333, 0.4879], ["Ga", 0.3333, 0.6667, 0.4879], ["Ga", 0.3333, 0.1667, 0.4879], ["Ga", 0.5, 0.5, 0.4879], ["Ga", 0.6667, 0.8333, 0.4879], ["Ga", 0.5, 0.0, 0.4879], ["Ga", 0.6667, 0.3333, 0.4879], ["Ga", 0.8333, 0.6667, 0.4879], ["Ga", 0.8333, 0.1667, 0.4879], ["N", 0.1667, 0.6667, 0.4742], ["N", 0.3333, 1.0, 0.4742], ["N", 0.1667, 0.1667, 0.4742], ["N", 0.3333, 0.5, 0.4742], ["N", 0.5, 0.8333, 0.4742], ["N", 0.5, 0.3333, 0.4742], ["N", 0.6667, 0.6667, 0.4742], ["N", 0.8333, 1.0, 0.4742], ["N", 0.6667, 0.1667, 0.4742], ["N", 0.8333, 0.5, 0.4742], ["N", 0.0, 0.8333, 0.4742], ["N", 1.0, 0.3333, 0.4742], ["Ga", 0.1667, 0.6667, 0.4325], ["Ga", 0.3333, 1.0, 0.4325], ["Ga", 0.1667, 0.1667, 0.4325], ["Ga", 0.3333, 0.5, 0.4325], ["Ga", 0.5, 0.8333, 0.4325], ["Ga", 0.5, 0.3333, 0.4325], ["Ga", 0.6667, 0.6667, 0.4325], ["Ga", 0.8333, 1.0, 0.4325], ["Ga", 0.6667, 0.1667, 0.4325], ["Ga", 0.8333, 0.5, 0.4325], ["Ga", 0.0, 0.8333, 0.4325], ["Ga", 1.0, 0.3333, 0.4325], ["N", 0.0, 0.5, 0.4188], ["N", 0.1667, 0.8333, 0.4188], ["N", 0.0, 0.0, 0.4188], ["N", 0.1667, 0.3333, 0.4188], ["N", 0.3333, 0.6667, 0.4188], ["N", 0.3333, 0.1667, 0.4188], ["N", 0.5, 0.5, 0.4188], ["N", 0.6667, 0.8333, 0.4188], ["N", 0.5, 0.0, 0.4188], ["N", 0.6667, 0.3333, 0.4188], ["N", 0.8333, 0.6667, 0.4188], ["N", 0.8333, 0.1667, 0.4188], ["Ga", 0.0, 0.5, 0.3771], ["Ga", 0.1667, 0.8333, 0.3771], ["Ga", 0.0, 0.0, 0.3771], ["Ga", 0.1667, 0.3333, 0.3771], ["Ga", 0.3333, 0.6667, 0.3771], ["Ga", 0.3333, 0.1667, 0.3771], ["Ga", 0.5, 0.5, 0.3771], ["Ga", 0.6667, 0.8333, 0.3771], ["Ga", 0.5, 0.0, 0.3771], ["Ga", 0.6667, 0.3333, 0.3771], ["Ga", 0.8333, 0.6667, 0.3771], ["Ga", 0.8333, 0.1667, 0.3771], ["N", 0.1667, 0.6667, 0.3634], ["N", 0.3333, 1.0, 0.3634], ["N", 0.1667, 0.1667, 0.3634], ["N", 0.3333, 0.5, 0.3634], ["N", 0.5, 0.8333, 0.3634], ["N", 0.5, 0.3333, 0.3634], ["N", 0.6667, 0.6667, 0.3634], ["N", 0.8333, 1.0, 0.3634], ["N", 0.6667, 0.1667, 0.3634], ["N", 0.8333, 0.5, 0.3634], ["N", 0.0, 0.8333, 0.3634], ["N", 1.0, 0.3333, 0.3634], ["H", 0.3333, 1.0, 0.3416], ["H", 0.1667, 0.1667, 0.3416], ["H", 0.3333, 0.5, 0.3416], ["H", 0.5, 0.8333, 0.3416], ["H", 0.6667, 0.6667, 0.3416], ["H", 0.6667, 0.1667, 0.3416], ["H", 0.8333, 0.5, 0.3416], ["H", 0.0, 0.8333, 0.3416], ["H", 1.0, 0.3333, 0.3416], ["Ga", 0.997, 0.4994, 0.9994], ["Ga", 0.1649, 0.8316, 0.0013], ["Ga", 0.0006, 0.9975, 0.0021], ["Ga", 0.1648, 0.3358, 0.0029], ["Ga", 0.3355, 0.6672, 0.0015], ["Ga", 0.3333, 0.1688, 0.9999], ["Ga", 0.4991, 0.4999, 0.0011], ["Ga", 0.6713, 0.8377, 0.0007], ["Ga", 0.5035, 0.002, 0.0018], ["Ga", 0.6681, 0.3318, 0.9978], ["Ga", 0.8293, 0.6624, 0.9997], ["Ga", 0.8343, 0.1662, 0.9999], ["N", 0.1658, 0.664, 0.0134], ["N", 0.3334, 0.0019, 0.0132], ["N", 0.1672, 0.1679, 0.0143], ["N", 0.3339, 0.5018, 0.0149], ["N", 0.5003, 0.8347, 0.0146], ["N", 0.5029, 0.3335, 0.0128], ["N", 0.6662, 0.6656, 0.0138], ["N", 0.8382, 0.0041, 0.0144], ["N", 0.668, 0.1678, 0.0135], ["N", 0.8308, 0.497, 0.0136], ["N", 0.997, 0.8271, 0.0141], ["N", 0.9975, 0.3344, 0.014], ["Ga", 0.1661, 0.6656, 0.0554], ["Ga", 0.3334, 0.0006, 0.0554], ["Ga", 0.1671, 0.1667, 0.0558], ["Ga", 0.3339, 0.5007, 0.0562], ["Ga", 0.5003, 0.8335, 0.0559], ["Ga", 0.5012, 0.3334, 0.0549], ["Ga", 0.667, 0.6666, 0.0553], ["Ga", 0.8339, 0.0009, 0.0557], ["Ga", 0.6674, 0.1677, 0.0553], ["Ga", 0.8328, 0.4993, 0.055], ["Ga", 0.999, 0.8316, 0.0557], ["Ga", 0.9991, 0.3336, 0.0555], ["N", 0.0, 0.5, 0.0691], ["N", 0.1667, 0.8333, 0.0691], ["N", 0.0, 0.0, 0.0691], ["N", 0.1667, 0.3333, 0.0691], ["N", 0.3333, 0.6667, 0.0691], ["N", 0.3333, 0.1667, 0.0691], ["N", 0.5, 0.5, 0.0691], ["N", 0.6667, 0.8333, 0.0691], ["N", 0.5, 0.0, 0.0691], ["N", 0.6667, 0.3333, 0.0691], ["N", 0.8333, 0.6667, 0.0691], ["N", 0.8333, 0.1667, 0.0691], ["Ga", 0.0, 0.5, 0.1108], ["Ga", 0.1667, 0.8333, 0.1108], ["Ga", 0.0, 0.0, 0.1108], ["Ga", 0.1667, 0.3333, 0.1108], ["Ga", 0.3333, 0.6667, 0.1108], ["Ga", 0.3333, 0.1667, 0.1108], ["Ga", 0.5, 0.5, 0.1108], ["Ga", 0.6667, 0.8333, 0.1108], ["Ga", 0.5, 0.0, 0.1108], ["Ga", 0.6667, 0.3333, 0.1108], ["Ga", 0.8333, 0.6667, 0.1108], ["Ga", 0.8333, 0.1667, 0.1108], ["N", 0.1667, 0.6667, 0.1245], ["N", 0.3333, 1.0, 0.1245], ["N", 0.1667, 0.1667, 0.1245], ["N", 0.3333, 0.5, 0.1245], ["N", 0.5, 0.8333, 0.1245], ["N", 0.5, 0.3333, 0.1245], ["N", 0.6667, 0.6667, 0.1245], ["N", 0.8333, 1.0, 0.1245], ["N", 0.6667, 0.1667, 0.1245], ["N", 0.8333, 0.5, 0.1245], ["N", 0.0, 0.8333, 0.1245], ["N", 1.0, 0.3333, 0.1245], ["Ga", 0.1667, 0.6667, 0.1663], ["Ga", 0.3333, 1.0, 0.1663], ["Ga", 0.1667, 0.1667, 0.1663], ["Ga", 0.3333, 0.5, 0.1663], ["Ga", 0.5, 0.8333, 0.1663], ["Ga", 0.5, 0.3333, 0.1663], ["Ga", 0.6667, 0.6667, 0.1663], ["Ga", 0.8333, 1.0, 0.1663], ["Ga", 0.6667, 0.1667, 0.1663], ["Ga", 0.8333, 0.5, 0.1663], ["Ga", 0.0, 0.8333, 0.1663], ["Ga", 1.0, 0.3333, 0.1663], ["N", 0.0, 0.5, 0.1799], ["N", 0.1667, 0.8333, 0.1799], ["N", 0.0, 0.0, 0.1799], ["N", 0.1667, 0.3333, 0.1799], ["N", 0.3333, 0.6667, 0.1799], ["N", 0.3333, 0.1667, 0.1799], ["N", 0.5, 0.5, 0.1799], ["N", 0.6667, 0.8333, 0.1799], ["N", 0.5, 0.0, 0.1799], ["N", 0.6667, 0.3333, 0.1799], ["N", 0.8333, 0.6667, 0.1799], ["N", 0.8333, 0.1667, 0.1799], ["Ga", 0.0, 0.5, 0.2217], ["Ga", 0.1667, 0.8333, 0.2217], ["Ga", 0.0, 0.0, 0.2217], ["Ga", 0.1667, 0.3333, 0.2217], ["Ga", 0.3333, 0.6667, 0.2217], ["Ga", 0.3333, 0.1667, 0.2217], ["Ga", 0.5, 0.5, 0.2217], ["Ga", 0.6667, 0.8333, 0.2217], ["Ga", 0.5, 0.0, 0.2217], ["Ga", 0.6667, 0.3333, 0.2217], ["Ga", 0.8333, 0.6667, 0.2217], ["Ga", 0.8333, 0.1667, 0.2217], ["N", 0.1667, 0.6667, 0.2354], ["N", 0.3333, 1.0, 0.2354], ["N", 0.1667, 0.1667, 0.2354], ["N", 0.3333, 0.5, 0.2354], ["N", 0.5, 0.8333, 0.2354], ["N", 0.5, 0.3333, 0.2354], ["N", 0.6667, 0.6667, 0.2354], ["N", 0.8333, 1.0, 0.2354], ["N", 0.6667, 0.1667, 0.2354], ["N", 0.8333, 0.5, 0.2354], ["N", 0.0, 0.8333, 0.2354], ["N", 1.0, 0.3333, 0.2354], ["H", 0.3333, 1.0, 0.2571], ["H", 0.1667, 0.1667, 0.2571], ["H", 0.3333, 0.5, 0.2571], ["H", 0.5, 0.8333, 0.2571], ["H", 0.6667, 0.6667, 0.2571], ["H", 0.6667, 0.1667, 0.2571], ["H", 0.8333, 0.5, 0.2571], ["H", 0.0, 0.8333, 0.2571], ["H", 1.0, 0.3333, 0.2571], ["Ta", 0.3487, 0.846, 0.9443], ["Ta", 0.8226, 0.9493, 0.7153], ["O", 0.2489, 0.4041, 0.7429], ["O", 0.7137, 0.0095, 0.7446], ["O", 0.3486, 0.8358, 0.9053], ["N", 0.8052, 0.16, 0.6403], ["N", 0.5773, 0.1802, 0.7467], ["O", 0.9398, 0.914, 0.8053], ["O", 0.5963, 0.7212, 0.9075], ["N", 0.0672, 0.5335, 0.8568], ["Ta", 0.3623, 0.0087, 0.8836], ["Ta", 0.7335, 0.8876, 0.8896], ["O", 0.8848, 0.9395, 0.8554], ["O", 0.8335, 0.1837, 0.9607], ["O", 0.1248, 0.4167, 0.9067], ["O", 0.4893, 0.7543, 0.8218], ["O", 0.3247, 0.5188, 0.8541], ["O", 0.1931, 0.8295, 0.9619], ["O", 0.2324, 0.358, 0.6877], ["Zn", 0.0124, 0.3518, 0.9411], ["O", 0.2067, 0.8376, 0.6893], ["Ta", 0.4013, 0.5599, 0.7238], ["O", 0.1849, 0.857, 0.8654], ["O", 0.5278, 0.1122, 0.907], ["O", 0.458, 0.9723, 0.6371], ["O", 0.9601, 0.1123, 0.6904], ["Zn", 0.0771, 0.2928, 0.72], ["O", 0.5182, 0.4983, 0.6366], ["O", 0.3603, 0.1676, 0.8661], ["Zn", 0.6357, 0.9854, 0.6534], ["Ta", 0.831, 0.5011, 0.9352], ["O", 0.6693, 0.9602, 0.694], ["O", 0.9913, 0.4929, 0.6398], ["N", 0.4063, 0.9121, 0.7369], ["O", 0.6833, 0.8502, 0.9632], ["O", 0.1289, 0.1829, 0.9214], ["Ta", 0.1073, 0.162, 0.6642], ["N", 0.0618, 0.1984, 0.7937], ["O", 0.4779, 0.2854, 0.6948], ["Zn", 0.5178, 0.865, 0.7638], ["N", 0.8207, 0.7899, 0.7436], ["O", 0.6667, 0.6562, 0.8055], ["O", 0.7323, 0.2416, 0.6961], ["O", 0.3826, 0.184, 0.6379], ["Zn", 0.6401, 0.6767, 0.7641], ["O", 0.6824, 0.322, 0.9574], ["O", 0.4653, 0.4961, 0.9616], ["Ta", 0.6918, 0.16, 0.9319], ["N", 0.2829, 0.6247, 0.7014], ["O", 0.4923, 0.9798, 0.7923], ["N", 0.1417, 0.322, 0.6391], ["Ta", 0.6666, 0.6936, 0.6618], ["N", 0.7648, 0.4618, 0.7369], ["O", 0.1894, 0.9441, 0.7627], ["O", 0.6364, 0.3094, 0.837], ["O", 0.2123, 0.0776, 0.6774], ["Zn", 0.9865, 0.6936, 0.6579], ["Ta", 0.4902, 0.5765, 0.8325], ["Ta", 0.0401, 0.6763, 0.8712], ["O", 0.0304, 0.9748, 0.9644], ["O", 0.5091, 0.0068, 0.9602], ["Ta", 0.3812, 0.0611, 0.7675], ["O", 0.3595, 0.6972, 0.9606], ["O", 0.8231, 0.322, 0.9141], ["O", 0.2275, 0.9904, 0.914], ["Ta", 0.3057, 0.3331, 0.9421], ["O", 0.7637, 0.0521, 0.811], ["N", 0.8091, 0.8045, 0.6889], ["Zn", 0.8961, 0.1538, 0.7669], ["O", 0.3817, 0.1299, 0.8066], ["O", 0.3862, 0.4, 0.9078], ["O", 0.6721, 0.5267, 0.6798], ["O", 0.7263, 0.022, 0.9141], ["O", 0.9384, 0.3196, 0.7453], ["N", 0.0041, 0.409, 0.6892], ["Ta", 0.2446, 0.7523, 0.7196], ["Ta", 0.9461, 0.0939, 0.8229], ["O", 0.0251, 0.2337, 0.853], ["Zn", 0.5673, 0.5366, 0.8974], ["Ta", 0.564, 0.9456, 0.8271], ["Ta", 0.8193, 0.7691, 0.8318], ["O", 0.6478, 0.8234, 0.6366], ["O", 0.8132, 0.6196, 0.9606], ["Ta", 0.9329, 0.4635, 0.7244], ["O", 0.658, 0.7222, 0.8565], ["N", 0.4713, 0.6851, 0.7542], ["Ta", 0.7739, 0.6281, 0.7169], ["O", 0.0174, 0.0284, 0.6363], ["O", 0.9774, 0.4917, 0.9597], ["Zn", 0.0042, 0.9196, 0.7626], ["N", 0.5686, 0.5247, 0.732], ["O", 0.3361, 0.2015, 0.9607], ["N", 0.6852, 0.3437, 0.6405], ["O", 0.1605, 0.8462, 0.6376], ["Ta", 0.5394, 0.3589, 0.6573], ["O", 0.7097, 0.4867, 0.9038], ["O", 0.9824, 0.0688, 0.7406], ["Ta", 0.8326, 0.3158, 0.6607], ["Ta", 0.0701, 0.9992, 0.9266], ["Zn", 0.2353, 0.2734, 0.7723], ["Ta", 0.136, 0.4188, 0.8682], ["Ta", 0.3127, 0.9898, 0.6619], ["O", 0.4493, 0.9854, 0.8502], ["Ta", 0.5392, 0.3302, 0.7332], ["O", 0.5165, 0.6409, 0.6864], ["O", 0.0857, 0.6243, 0.7419], ["O", 0.2905, 0.6229, 0.639], ["Zn", 0.7317, 0.4647, 0.8627], ["O", 0.899, 0.8962, 0.9078], ["O", 0.6619, 0.9606, 0.8619], ["Ta", 0.5915, 0.0648, 0.7179], ["O", 0.9871, 0.6355, 0.9098], ["O", 0.1702, 0.3604, 0.9635], ["N", 0.3746, 0.2325, 0.7565], ["O", 0.4651, 0.0456, 0.6872], ["Ta", 0.4564, 0.2722, 0.8334], ["O", 0.8268, 0.688, 0.6373], ["O", 0.5397, 0.4645, 0.8568], ["N", 0.8805, 0.6525, 0.849], ["Ta", 0.1793, 0.48, 0.6654], ["O", 0.4119, 0.4037, 0.811], ["O", 0.9317, 0.6222, 0.6967], ["Zn", 0.5471, 0.6872, 0.9478]]}, "structure_after_r2scan": {"lattice_angstrom": [[9.567, 5.524, 0.0], [-9.567, 5.524, 0.0], [0.0, 0.0, 46.86]], "sites_fractional": [["Ga", 0.9999, 0.5005, 0.5975], ["Ga", 0.1695, 0.8349, 0.5982], ["Ga", 0.0058, 0.0013, 0.598], ["Ga", 0.1704, 0.3325, 0.6013], ["Ga", 0.3307, 0.6607, 0.6017], ["Ga", 0.3404, 0.1695, 0.5986], ["Ga", 0.5031, 0.4986, 0.5968], ["Ga", 0.667, 0.831, 0.5974], ["Ga", 0.499, 0.997, 0.5981], ["Ga", 0.6726, 0.3311, 0.5988], ["Ga", 0.8346, 0.6677, 0.5976], ["Ga", 0.837, 0.1659, 0.5991], ["N", 0.1692, 0.6673, 0.5857], ["N", 0.3348, 0.0012, 0.5848], ["N", 0.1738, 0.1695, 0.5849], ["N", 0.3357, 0.4993, 0.5857], ["N", 0.497, 0.8278, 0.5858], ["N", 0.506, 0.3329, 0.5846], ["N", 0.6679, 0.6665, 0.5841], ["N", 0.8361, 0.9986, 0.5853], ["N", 0.6677, 0.1628, 0.5848], ["N", 0.8331, 0.5003, 0.5841], ["N", 0.0033, 0.8338, 0.5846], ["N", 0.0039, 0.3339, 0.5855], ["Ga", 0.1676, 0.6669, 0.5438], ["Ga", 0.3334, 0.0005, 0.5433], ["Ga", 0.1682, 0.168, 0.5436], ["Ga", 0.3328, 0.4999, 0.544], ["Ga", 0.4986, 0.8318, 0.5439], ["Ga", 0.5009, 0.3329, 0.5432], ["Ga", 0.667, 0.6667, 0.5428], ["Ga", 0.8339, 0.0003, 0.5435], ["Ga", 0.6669, 0.1663, 0.5435], ["Ga", 0.8329, 0.4999, 0.5431], ["Ga", 0.0006, 0.8336, 0.5432], ["Ga", 0.001, 0.3332, 0.5439], ["N", 0.0, 0.5, 0.5297], ["N", 0.1667, 0.8333, 0.5297], ["N", 0.0, 0.0, 0.5297], ["N", 0.1667, 0.3333, 0.5297], ["N", 0.3333, 0.6667, 0.5297], ["N", 0.3333, 0.1667, 0.5297], ["N", 0.5, 0.5, 0.5297], ["N", 0.6667, 0.8333, 0.5297], ["N", 0.5, 0.0, 0.5297], ["N", 0.6667, 0.3333, 0.5297], ["N", 0.8333, 0.6667, 0.5297], ["N", 0.8333, 0.1667, 0.5297], ["Ga", 0.0, 0.5, 0.4879], ["Ga", 0.1667, 0.8333, 0.4879], ["Ga", 0.0, 0.0, 0.4879], ["Ga", 0.1667, 0.3333, 0.4879], ["Ga", 0.3333, 0.6667, 0.4879], ["Ga", 0.3333, 0.1667, 0.4879], ["Ga", 0.5, 0.5, 0.4879], ["Ga", 0.6667, 0.8333, 0.4879], ["Ga", 0.5, 0.0, 0.4879], ["Ga", 0.6667, 0.3333, 0.4879], ["Ga", 0.8333, 0.6667, 0.4879], ["Ga", 0.8333, 0.1667, 0.4879], ["N", 0.1667, 0.6667, 0.4742], ["N", 0.3333, 1.0, 0.4742], ["N", 0.1667, 0.1667, 0.4742], ["N", 0.3333, 0.5, 0.4742], ["N", 0.5, 0.8333, 0.4742], ["N", 0.5, 0.3333, 0.4742], ["N", 0.6667, 0.6667, 0.4742], ["N", 0.8333, 1.0, 0.4742], ["N", 0.6667, 0.1667, 0.4742], ["N", 0.8333, 0.5, 0.4742], ["N", 0.0, 0.8333, 0.4742], ["N", 1.0, 0.3333, 0.4742], ["Ga", 0.1667, 0.6667, 0.4325], ["Ga", 0.3333, 1.0, 0.4325], ["Ga", 0.1667, 0.1667, 0.4325], ["Ga", 0.3333, 0.5, 0.4325], ["Ga", 0.5, 0.8333, 0.4325], ["Ga", 0.5, 0.3333, 0.4325], ["Ga", 0.6667, 0.6667, 0.4325], ["Ga", 0.8333, 1.0, 0.4325], ["Ga", 0.6667, 0.1667, 0.4325], ["Ga", 0.8333, 0.5, 0.4325], ["Ga", 0.0, 0.8333, 0.4325], ["Ga", 1.0, 0.3333, 0.4325], ["N", 0.0, 0.5, 0.4188], ["N", 0.1667, 0.8333, 0.4188], ["N", 0.0, 0.0, 0.4188], ["N", 0.1667, 0.3333, 0.4188], ["N", 0.3333, 0.6667, 0.4188], ["N", 0.3333, 0.1667, 0.4188], ["N", 0.5, 0.5, 0.4188], ["N", 0.6667, 0.8333, 0.4188], ["N", 0.5, 0.0, 0.4188], ["N", 0.6667, 0.3333, 0.4188], ["N", 0.8333, 0.6667, 0.4188], ["N", 0.8333, 0.1667, 0.4188], ["Ga", 0.0, 0.5, 0.3771], ["Ga", 0.1667, 0.8333, 0.3771], ["Ga", 0.0, 0.0, 0.3771], ["Ga", 0.1667, 0.3333, 0.3771], ["Ga", 0.3333, 0.6667, 0.3771], ["Ga", 0.3333, 0.1667, 0.3771], ["Ga", 0.5, 0.5, 0.3771], ["Ga", 0.6667, 0.8333, 0.3771], ["Ga", 0.5, 0.0, 0.3771], ["Ga", 0.6667, 0.3333, 0.3771], ["Ga", 0.8333, 0.6667, 0.3771], ["Ga", 0.8333, 0.1667, 0.3771], ["N", 0.1667, 0.6667, 0.3634], ["N", 0.3333, 1.0, 0.3634], ["N", 0.1667, 0.1667, 0.3634], ["N", 0.3333, 0.5, 0.3634], ["N", 0.5, 0.8333, 0.3634], ["N", 0.5, 0.3333, 0.3634], ["N", 0.6667, 0.6667, 0.3634], ["N", 0.8333, 1.0, 0.3634], ["N", 0.6667, 0.1667, 0.3634], ["N", 0.8333, 0.5, 0.3634], ["N", 0.0, 0.8333, 0.3634], ["N", 1.0, 0.3333, 0.3634], ["H", 0.3333, 1.0, 0.3416], ["H", 0.1667, 0.1667, 0.3416], ["H", 0.3333, 0.5, 0.3416], ["H", 0.5, 0.8333, 0.3416], ["H", 0.6667, 0.6667, 0.3416], ["H", 0.6667, 0.1667, 0.3416], ["H", 0.8333, 0.5, 0.3416], ["H", 0.0, 0.8333, 0.3416], ["H", 1.0, 0.3333, 0.3416], ["Ga", 0.9964, 0.4994, 0.0005], ["Ga", 0.1616, 0.8346, 0.0004], ["Ga", 0.999, 0.0011, 0.0018], ["Ga", 0.1637, 0.3336, 0.0031], ["Ga", 0.3307, 0.6715, 0.0011], ["Ga", 0.3311, 0.1717, 0.9989], ["Ga", 0.4935, 0.4993, 0.998], ["Ga", 0.6656, 0.8405, 0.9985], ["Ga", 0.5029, 0.0034, 0.0005], ["Ga", 0.6666, 0.3355, 0.9992], ["Ga", 0.8309, 0.6646, 0.9989], ["Ga", 0.8325, 0.1674, 0.0026], ["N", 0.1618, 0.668, 0.0138], ["N", 0.333, 0.0038, 0.0124], ["N", 0.1661, 0.1676, 0.015], ["N", 0.3322, 0.5045, 0.0137], ["N", 0.4984, 0.8365, 0.0145], ["N", 0.4994, 0.3367, 0.0126], ["N", 0.6634, 0.6674, 0.0113], ["N", 0.8326, 0.0002, 0.0144], ["N", 0.6648, 0.1693, 0.0141], ["N", 0.8311, 0.5006, 0.0142], ["N", 0.9951, 0.8306, 0.0139], ["N", 0.9982, 0.3353, 0.015], ["Ga", 0.1657, 0.6667, 0.0554], ["Ga", 0.3336, 0.0009, 0.0548], ["Ga", 0.167, 0.1664, 0.056], ["Ga", 0.3342, 0.5013, 0.0555], ["Ga", 0.5003, 0.834, 0.0555], ["Ga", 0.5002, 0.3341, 0.0547], ["Ga", 0.6662, 0.6667, 0.0541], ["Ga", 0.8329, 0.9993, 0.0557], ["Ga", 0.6659, 0.1672, 0.0556], ["Ga", 0.8329, 0.5002, 0.0553], ["Ga", 0.9989, 0.8321, 0.0554], ["Ga", 0.9997, 0.334, 0.0561], ["N", 0.0, 0.5, 0.0691], ["N", 0.1667, 0.8333, 0.0691], ["N", 0.0, 0.0, 0.0691], ["N", 0.1667, 0.3333, 0.0691], ["N", 0.3333, 0.6667, 0.0691], ["N", 0.3333, 0.1667, 0.0691], ["N", 0.5, 0.5, 0.0691], ["N", 0.6667, 0.8333, 0.0691], ["N", 0.5, 0.0, 0.0691], ["N", 0.6667, 0.3333, 0.0691], ["N", 0.8333, 0.6667, 0.0691], ["N", 0.8333, 0.1667, 0.0691], ["Ga", 0.0, 0.5, 0.1108], ["Ga", 0.1667, 0.8333, 0.1108], ["Ga", 0.0, 0.0, 0.1108], ["Ga", 0.1667, 0.3333, 0.1108], ["Ga", 0.3333, 0.6667, 0.1108], ["Ga", 0.3333, 0.1667, 0.1108], ["Ga", 0.5, 0.5, 0.1108], ["Ga", 0.6667, 0.8333, 0.1108], ["Ga", 0.5, 0.0, 0.1108], ["Ga", 0.6667, 0.3333, 0.1108], ["Ga", 0.8333, 0.6667, 0.1108], ["Ga", 0.8333, 0.1667, 0.1108], ["N", 0.1667, 0.6667, 0.1245], ["N", 0.3333, 1.0, 0.1245], ["N", 0.1667, 0.1667, 0.1245], ["N", 0.3333, 0.5, 0.1245], ["N", 0.5, 0.8333, 0.1245], ["N", 0.5, 0.3333, 0.1245], ["N", 0.6667, 0.6667, 0.1245], ["N", 0.8333, 1.0, 0.1245], ["N", 0.6667, 0.1667, 0.1245], ["N", 0.8333, 0.5, 0.1245], ["N", 0.0, 0.8333, 0.1245], ["N", 1.0, 0.3333, 0.1245], ["Ga", 0.1667, 0.6667, 0.1663], ["Ga", 0.3333, 1.0, 0.1663], ["Ga", 0.1667, 0.1667, 0.1663], ["Ga", 0.3333, 0.5, 0.1663], ["Ga", 0.5, 0.8333, 0.1663], ["Ga", 0.5, 0.3333, 0.1663], ["Ga", 0.6667, 0.6667, 0.1663], ["Ga", 0.8333, 1.0, 0.1663], ["Ga", 0.6667, 0.1667, 0.1663], ["Ga", 0.8333, 0.5, 0.1663], ["Ga", 0.0, 0.8333, 0.1663], ["Ga", 1.0, 0.3333, 0.1663], ["N", 0.0, 0.5, 0.1799], ["N", 0.1667, 0.8333, 0.1799], ["N", 0.0, 0.0, 0.1799], ["N", 0.1667, 0.3333, 0.1799], ["N", 0.3333, 0.6667, 0.1799], ["N", 0.3333, 0.1667, 0.1799], ["N", 0.5, 0.5, 0.1799], ["N", 0.6667, 0.8333, 0.1799], ["N", 0.5, 0.0, 0.1799], ["N", 0.6667, 0.3333, 0.1799], ["N", 0.8333, 0.6667, 0.1799], ["N", 0.8333, 0.1667, 0.1799], ["Ga", 0.0, 0.5, 0.2217], ["Ga", 0.1667, 0.8333, 0.2217], ["Ga", 0.0, 0.0, 0.2217], ["Ga", 0.1667, 0.3333, 0.2217], ["Ga", 0.3333, 0.6667, 0.2217], ["Ga", 0.3333, 0.1667, 0.2217], ["Ga", 0.5, 0.5, 0.2217], ["Ga", 0.6667, 0.8333, 0.2217], ["Ga", 0.5, 0.0, 0.2217], ["Ga", 0.6667, 0.3333, 0.2217], ["Ga", 0.8333, 0.6667, 0.2217], ["Ga", 0.8333, 0.1667, 0.2217], ["N", 0.1667, 0.6667, 0.2354], ["N", 0.3333, 1.0, 0.2354], ["N", 0.1667, 0.1667, 0.2354], ["N", 0.3333, 0.5, 0.2354], ["N", 0.5, 0.8333, 0.2354], ["N", 0.5, 0.3333, 0.2354], ["N", 0.6667, 0.6667, 0.2354], ["N", 0.8333, 1.0, 0.2354], ["N", 0.6667, 0.1667, 0.2354], ["N", 0.8333, 0.5, 0.2354], ["N", 0.0, 0.8333, 0.2354], ["N", 1.0, 0.3333, 0.2354], ["H", 0.3333, 1.0, 0.2571], ["H", 0.1667, 0.1667, 0.2571], ["H", 0.3333, 0.5, 0.2571], ["H", 0.5, 0.8333, 0.2571], ["H", 0.6667, 0.6667, 0.2571], ["H", 0.6667, 0.1667, 0.2571], ["H", 0.8333, 0.5, 0.2571], ["H", 0.0, 0.8333, 0.2571], ["H", 1.0, 0.3333, 0.2571], ["Ta", 0.3417, 0.8617, 0.942], ["Ta", 0.8638, 0.9558, 0.7162], ["O", 0.3161, 0.4194, 0.749], ["O", 0.7739, 0.027, 0.7447], ["O", 0.361, 0.804, 0.9066], ["N", 0.8269, 0.1655, 0.6394], ["N", 0.6226, 0.1835, 0.7465], ["O", 0.9989, 0.9108, 0.807], ["O", 0.6474, 0.7079, 0.9073], ["N", 0.1314, 0.5149, 0.8645], ["Ta", 0.3936, 0.9829, 0.8809], ["Ta", 0.7906, 0.8685, 0.8887], ["O", 0.9368, 0.9244, 0.8567], ["O", 0.8275, 0.1646, 0.964], ["O", 0.1466, 0.3706, 0.913], ["O", 0.5545, 0.7515, 0.8196], ["O", 0.3814, 0.5221, 0.8515], ["O", 0.1739, 0.8554, 0.9602], ["O", 0.2465, 0.3335, 0.692], ["Zn", 0.0049, 0.3432, 0.9405], ["O", 0.2554, 0.8333, 0.6901], ["Ta", 0.4561, 0.5709, 0.7277], ["O", 0.2131, 0.8381, 0.8665], ["O", 0.5594, 0.0666, 0.905], ["O", 0.4762, 0.9749, 0.6372], ["O", 0.9791, 0.0973, 0.6885], ["Zn", 0.1515, 0.2789, 0.7282], ["O", 0.5352, 0.4939, 0.6361], ["O", 0.4006, 0.1494, 0.8664], ["Zn", 0.6655, 0.989, 0.6538], ["Ta", 0.8307, 0.4905, 0.9381], ["O", 0.6983, 0.9612, 0.6948], ["O", 0.9684, 0.5012, 0.6362], ["N", 0.4571, 0.9175, 0.7376], ["O", 0.6507, 0.8589, 0.9605], ["O", 0.1689, 0.1493, 0.9161], ["Ta", 0.1371, 0.1576, 0.6649], ["N", 0.1106, 0.1974, 0.7941], ["O", 0.5068, 0.29, 0.6966], ["Zn", 0.5857, 0.8882, 0.7633], ["N", 0.8789, 0.8004, 0.7423], ["O", 0.7285, 0.6462, 0.8052], ["O", 0.7735, 0.2532, 0.6954], ["O", 0.386, 0.1844, 0.6389], ["Zn", 0.7028, 0.6855, 0.7648], ["O", 0.6851, 0.3462, 0.9602], ["O", 0.4554, 0.4926, 0.9578], ["Ta", 0.7127, 0.1037, 0.9306], ["N", 0.3169, 0.6202, 0.7073], ["O", 0.5549, 0.989, 0.7938], ["N", 0.1839, 0.3273, 0.6412], ["Ta", 0.6821, 0.6866, 0.6618], ["N", 0.8104, 0.4621, 0.7339], ["O", 0.2429, 0.9365, 0.7597], ["O", 0.6773, 0.2906, 0.8382], ["O", 0.2308, 0.0628, 0.68], ["Zn", 0.9983, 0.6808, 0.6548], ["Ta", 0.5434, 0.5707, 0.8314], ["Ta", 0.0801, 0.65, 0.874], ["O", 0.0183, 0.9913, 0.9636], ["O", 0.5111, 0.0086, 0.9592], ["Ta", 0.4338, 0.0628, 0.7677], ["O", 0.3249, 0.7097, 0.9627], ["O", 0.8225, 0.2859, 0.918], ["O", 0.283, 0.9801, 0.9167], ["Ta", 0.283, 0.3245, 0.9372], ["O", 0.8216, 0.0514, 0.8146], ["N", 0.8136, 0.7968, 0.69], ["Zn", 0.9519, 0.1643, 0.7667], ["O", 0.4215, 0.1175, 0.8076], ["O", 0.3781, 0.4165, 0.9018], ["O", 0.7039, 0.5271, 0.6784], ["O", 0.8006, 0.0148, 0.9131], ["O", 0.002, 0.3283, 0.7418], ["N", 0.0425, 0.4306, 0.6832], ["Ta", 0.2838, 0.7566, 0.723], ["Ta", 0.0047, 0.0883, 0.8238], ["O", 0.1035, 0.2313, 0.8542], ["Zn", 0.5761, 0.5088, 0.8972], ["Ta", 0.6199, 0.9386, 0.8274], ["Ta", 0.878, 0.7552, 0.8318], ["O", 0.6567, 0.8171, 0.6373], ["O", 0.8342, 0.6344, 0.9594], ["Ta", 0.9794, 0.4658, 0.7222], ["O", 0.714, 0.7072, 0.856], ["N", 0.5418, 0.7079, 0.7551], ["Ta", 0.818, 0.6344, 0.7153], ["O", 0.0443, 0.0298, 0.636], ["O", 0.9797, 0.4817, 0.9612], ["Zn", 0.064, 0.9225, 0.7596], ["N", 0.6185, 0.5298, 0.7332], ["O", 0.3198, 0.2009, 0.9603], ["N", 0.6848, 0.325, 0.6401], ["O", 0.1775, 0.846, 0.6382], ["Ta", 0.553, 0.3555, 0.6584], ["O", 0.7242, 0.4692, 0.9041], ["O", 0.0401, 0.0768, 0.7393], ["Ta", 0.8554, 0.3247, 0.6588], ["Ta", 0.1091, 0.9747, 0.9323], ["Zn", 0.3021, 0.2857, 0.7785], ["Ta", 0.2084, 0.4037, 0.8738], ["Ta", 0.3332, 0.9825, 0.6629], ["O", 0.484, 0.9537, 0.8497], ["Ta", 0.5846, 0.335, 0.7339], ["O", 0.5193, 0.609, 0.6851], ["O", 0.1141, 0.6298, 0.7426], ["O", 0.2925, 0.6171, 0.6402], ["Zn", 0.7688, 0.453, 0.8638], ["O", 0.9543, 0.869, 0.9095], ["O", 0.703, 0.9367, 0.8638], ["Ta", 0.6273, 0.0695, 0.7156], ["O", 0.0017, 0.6029, 0.9103], ["O", 0.1554, 0.3317, 0.964], ["N", 0.4229, 0.2319, 0.758], ["O", 0.4991, 0.0563, 0.6871], ["Ta", 0.5009, 0.26, 0.8342], ["O", 0.838, 0.6924, 0.6364], ["O", 0.5779, 0.4486, 0.8569], ["N", 0.9293, 0.6277, 0.8488], ["Ta", 0.2278, 0.4833, 0.6702], ["O", 0.4617, 0.3941, 0.8102], ["O", 0.9738, 0.6375, 0.6954], ["Zn", 0.5623, 0.6836, 0.9446]]}, "definitions": "The barrier for holes is the channel's valence edge less the insulator's, and that for electrons is the insulator's conduction edge less the channel's. By our own rule, the glass's valence edge passes over one filled level for every 20 anions, which in oxides usually puts it 0.2 to 0.7 eV under the highest, and with nitrogen can put it further. Its conduction edge passes over up to as many empty levels that are spread over fewer than ten atoms.", "run_times": ["r²SCAN and HSE06 on the channel's crystal (4 atoms): 11 s on 16 vCPUs (Intel Xeon).", "melt, quench and vibrations of the glass with PET-MAD, 6 runs (106 atoms): 2,419 to 3,362 s each on 4 vCPUs (AMD EPYC).", "r²SCAN relaxation of the glass in the DFT code, 6 runs (106 atoms): 447 to 1,446 s each on 16 vCPUs (Intel Xeon).", "levels of the glass in the DFT code, once with HSE06 and twice with dielectric-dependent PBE0, 6 runs (106 atoms): 379 to 686 s each on 16 vCPUs (Intel Xeon).", "melt and quench of the insulator on the channel with PET-MAD, 10 runs (291 atoms): 920 to 1,784 s each on 16 vCPUs (AMD EPYC, Intel Xeon).", "r²SCAN relaxation of the stack in the DFT code, 10 runs (381 atoms): 364 to 1,590 s each on 16 vCPUs (Intel Xeon)."]}